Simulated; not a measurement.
{"formula": "Cu5ZnGa2", "space_group": "I4/mmm", "property": "electric field gradients and quadrupole couplings", "method": {"name": "r²SCAN", "program": "dft", "known_error": "In our tests on 74 crystals, 83 quadrupole couplings of various elements lay typically 10% from the measured ones, and within 25% four times in five, though small ones can be far off."}, "notes": ["The gradients are for atoms at rest. Vzz is the tensor's principal value of largest size. A coupling is the size of eQVzz/h, for the isotope's tabulated quadrupole moment Q (Stone, IAEA, INDC(NDS)-0833, 2021). A site's number counts its element's sites in the structure's order."], "caution": "Some of these results are doubtful; see the notes after them.", "structure": {"cell": {"a": 3.939, "c": 12.913}, "sites": [["Cu", "2a", 0, 0, 0], ["Cu", "8g", 0, 0.5, 0.1223], ["Zn", "2b", 0, 0, 0.5], ["Ga", "4e", 0, 0, 0.2478]], "relaxed_in": "r²SCAN", "starting_structure": "a calculated one from the Alexandria database"}, "values": {"sites": {"Cu1": {"Vzz_1e21_V_per_m2": 0.95, "asymmetry": 0.0, "Vzz_axis": "along c", "isotope": "63Cu", "quadrupole_coupling_size_MHz": 5.07, "highest_NQR_line_MHz": 2.54}, "Cu2": {"Vzz_1e21_V_per_m2": -1.46, "asymmetry": 0.54, "Vzz_axis": "at right angles to c", "isotope": "63Cu", "quadrupole_coupling_size_MHz": 7.77, "highest_NQR_line_MHz": 4.07}, "Zn": {"Vzz_1e21_V_per_m2": 2.6, "asymmetry": 0.0, "isotope": "67Zn", "quadrupole_coupling_size_MHz": 7.66, "highest_NQR_line_MHz": 2.3}, "Ga": {"Vzz_1e21_V_per_m2": -1.51, "asymmetry": 0.0, "isotope": "69Ga", "quadrupole_coupling_size_MHz": 6.24, "highest_NQR_line_MHz": 3.12}}}, "ground_state": {"method": "r²SCAN", "program": "dft", "energy_above_hull_meV_per_atom": 61, "magnetic_order": "none"}, "notes_on_the_results": {"notes": ["At Cu1, a coarser mesh of k-points changes the gradient by 7%.", "By Löwdin's projections, Cu1's d orbitals hold 9.80 electrons, and dxy + dx²−y² − (dxz + dyz)/2 − dz² is +0.01, with z along the axis of Vzz; Cu2's d orbitals hold 9.76 electrons, and dxy + dx²−y² − (dxz + dyz)/2 − dz² is 0.00, with z along the axis of Vzz. These counts move charge from anions to cations, so they compare only between sites with like neighbours, and to about 0.03 electron. A positive imbalance makes Vzz more positive, but uneven p orbitals, which aren't counted, often outweigh it.", "At Zn and Ga, a coarser mesh of k-points may change the gradient by up to a quarter, or by 0.04 × 10²¹ V/m² where it is small.", "The remaining notes are on the crystal's structure and ground state.", "Another structure of this formula, one from Alexandria in space group I4/mmm too but with its atoms arranged differently, lies 25 meV per atom below the crystal."]}, "run_times": {"this_property": ["r²SCAN single point with electric field gradients (8 atoms, 3,969 k-points): 28 s on 16 vCPUs (Intel Xeon).", "r²SCAN single point with electric field gradients (8 atoms, 1,944 k-points): 43 s on 4 vCPUs (Intel Xeon).", "r²SCAN single point (8 atoms, 972 k-points): 29 s on 4 vCPUs (Intel Xeon).", "Together these used 12 vCPU-minutes."]}}